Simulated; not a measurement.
{"formula": "Pb4As2S6ICl", "space_group": "Pmn2_1", "property": "band gap", "method": {"name": "HSE06, without phonons or spin–orbit coupling, but for the values that name the coupling", "program": "dft", "known_error": "In our tests on ten halides of Tl or Pb, HSE06 without spin–orbit coupling missed the measured gap by 0.3 eV on average, either way."}, "notes": ["HSE06's band edges were sought on its k-mesh, at points where the ground state's bands lie at or near their edges, and where its own levels pointed to a narrower gap. So a place that symmetry doesn't fix is usually taken from those bands, and is only rough.", "The change that spin–orbit coupling makes to the gap is from HSE06 made self-consistent with it.", "HSE06's band edges weren't searched for again with the coupling, so its gap with that may really be narrower.", "In our tests on five halides of Tl or Pb, HSE06's gap with the coupling was 0.4 to 1.0 eV narrower than the measured one.", "Coordinates of k are in the reciprocal axes of the conventional cell."], "caution": "The crystal's structure or ground state is in some doubt; see the notes after the results.", "structure": {"cell": {"a": 6.664, "b": 11.548, "c": 9.459}, "sites": [["Pb", "2a", 0, 0.0711, 0], ["Pb", "2a", 0, 0.1241, 0.4826], ["Pb", "2a", 0, 0.5853, 0.0571], ["Pb", "2a", 0, 0.6253, 0.5944], ["As", "2a", 0, 0.3284, 0.8222], ["As", "2a", 0, 0.8296, 0.2517], ["S", "2a", 0, 0.3481, 0.5859], ["S", "2a", 0, 0.8491, 0.487], ["S", "4b", 0.2483, 0.9561, 0.2026], ["S", "4b", 0.2506, 0.4537, 0.8682], ["I", "2a", 0, 0.2942, 0.1906], ["Cl", "2a", 0, 0.7911, 0.8983]], "relaxed_in": "r²SCAN+rVV10", "starting_structure": "a calculated one from the Materials Project"}, "values": {"band_gap_eV": 2.5, "gap_type": "indirect", "valence_top_at": "near k = (0, 0, 0.25)", "conduction_bottom_at": "Γ", "least_direct_gap_eV": 2.56, "least_direct_gap_at": "near k = (0, 0, 0.25)", "band_gap_with_spin_orbit_eV": 2.05, "least_direct_gap_with_spin_orbit_eV": 2.22}, "ground_state": {"method": "r²SCAN+rVV10", "program": "dft", "energy_above_hull_meV_per_atom": 1, "band_gap_eV": 2.07, "band_gap_with_spin_orbit_eV": 1.7, "magnetic_order": "none"}, "notes_on_the_results": {"notes": ["At their nearest, the two edges' k-points lie 0.17 Å⁻¹ apart.", "The remaining notes are on the crystal's structure and ground state.", "The ground state's band edges weren't searched for again with spin–orbit coupling, so its gap with that may be too wide."]}, "run_times": {"this_property": ["HSE06 single point with band energies, 2 runs (28 atoms): 28 s (8 k-points, bands at 1 k-point) and 71 s (18 k-points, bands at 9 k-points) on 32 vCPUs (AMD EPYC).", "HSE06+SOC single point with band energies (28 atoms, 8 k-points, bands at 1 k-point): 2.5 min on 32 vCPUs (AMD EPYC).", "Together these used 2.2 vCPU-hours."]}}